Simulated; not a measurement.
{"subject": "A step of wet etching: the Sc–O bond of ScCl₂(H₂O)–OSc(OH)₂(H₂O), attacked in water by HF₂⁻, with 3 further water molecules", "context": "The cluster is a free molecule that stands for one site of Sc₂O₃, with no lattice to hold it. A metal starts with at most four neighbours here, fewer than it has in many solids, and so may react far more easily than its film. Its levels include its uptake of water, which is taken to be fast, so they aren't like for like with a nonmetal's. It can take up only the case's own few waters, which it shares with any second metal, so it may still have too few. The etchant is met in buffered and dilute HF. Clusters and etchants are crossed systematically, so this needn't be a workable etch, and one step's rate isn't a film's etch rate.", "cluster_smiles": "[OH][Sc]([OH])(<-[OH2])[O:2][Sc:1](<-[OH2])([Cl])[Cl]", "etchant_smiles": "[F-:3].F", "numbered_atoms": "1 is the centre, 2 leaves it, and 3 or an atom like it attacks. Protons on N, O, S and halogens are free to move, so the names are of the starting forms.", "total_charge": -1, "method": {"search": "A learned potential (OrbMol-v2), with a correction for the solvent that we fitted to DFT, searched at random for the complexes, intermediates and saddles, with protons passing directly or by way of the other molecules. It kept only paths on which the named etchant breaks the named bond, though a water may bind the centre too, and which leave the cluster's other bonds whole. So an attack by another of the molecules, on another bond or on a capping group may be faster. It also left out structures with a further bridge to a metal, which can be much lower. Most of that search ran on a quicker network that we taught to copy the potential, which then refined the lowest. A second search tried more of the waters on each metal, and other ways of sharing them and their protons, at the minima and saddles of the likelier paths, and a third did so again at those that then seemed to decide the barrier. DFT converged those that seemed clearly lower, and ωB97M-V chose among them. B3LYP-D4 binds each of a metal's ligands about 10 kJ/mol more weakly than ωB97M-V. That, and its liking for H₃O⁺, were then allowed for in choosing those forms, the paths and the side wells. All structures are closed shells, so no path by way of radicals, or of the solid's own electrons and holes, was searched.", "structures_and_vibrations": "B3LYP-D4 in PySCF, in a C-PCM continuum of water with SMD's radii (but at least 2 Å for metals), then converged the lowest candidates, followed each saddle downhill to both its ends by relaxations in short steps, and gave the vibrations, by differences of its forces. Its basis is def2-SVP on H to F, and def2-TZVP on heavier atoms without the main groups' f functions, with diffuse functions on N, chalcogens and halogens. Every structure, vibration and energy here is from DFT or beyond. ", "energies": "Final energies are single points by PySCF, in the def2-TZVPD basis with density fitting, in SMD's continuum of water at 25 °C, with SMD18's radii for Br and I and at least 2 Å for each metal. Elements past Kr have def2's scalar-relativistic core potentials, and there is no other relativity, no spin–orbit coupling and no counterpoise correction. The second continuum is C-PCM, with 1.2 times the van der Waals radii (1.32 Å for H, and at least 2.4 Å for metals) and no surface tensions. The values in a vacuum are on the same structures. There most ions with two or more negative charges don't bind their last electrons, which only the basis holds in. CCSD(T) is a composite estimate of its basis limit in a vacuum, with ωB97M-V's solvation energy added: Hartree–Fock in quadruple zeta, MP2's correlation extrapolated from triple and quadruple zeta (both by PySCF), and Psi4's DLPNO-CCSD(T) less its local MP2 in triple zeta, with its normal cut-offs, but for a tight one on pairs and looser ones on triples. The bases are jun-cc-pV(n+d)Z for H, B to F and Al to Cl, cc-pwCVnZ for the d block, and aug-cc-pwCVnZ less its highest diffuse shell for the heavier p block, with core potentials from Cu on. The d block's outer cores and the heavier p block's d shells are correlated, and other cores are frozen. On 14 small reactions of ours, the local approximation was 0.014 eV (0.6% of their mean size) from canonical CCSD(T) on average, and at most 0.04 eV (3%), and bound every complex a little too weakly.", "charges_and_bond_orders": "Charges, Wiberg's bond orders (both in intrinsic atomic orbitals) and frontier levels are ωB97M-V's in SMD. Atoms are numbered by their lines in that point's own structure, and angles are in degrees.", "free_energies": "A free energy adds to each method's energy the zero-point and thermal terms of a rigid rotor and harmonic oscillator, with Grimme's free-rotor entropy for soft modes, at 1 mol/L. Each state is the lowest arrangement that was found for it, with no symmetry number or entropy of conformers, so values are for one bond. Changes of conformer and of hydrogen bonds, the moves of protons away from an intermediate's centre or within the reactants' and products' complexes, and a metal's uptake of water are all taken to be fast.", "barriers_and_rates": "The barrier is the largest rise in free energy along the path, from the separate reactants, their complex, or any intermediate that is reached before that rise's top. B3LYP-D4, with estimated thermal terms, judges which minima off the path are so reached. But where such a minimum seemed deep enough to raise the barrier, and its way in lay within about 30 kJ/mol of that top, ωB97M-V at 25 °C settles it for all methods. Every method's barrier is along the path that is lowest by ωB97M-V, which needn't be its own lowest. Rates are Eyring's, with no tunnelling or recrossing. The continuum is that of pure water at 25 °C at every temperature, which is a rough stand-in for a hot or concentrated bath, and its own entropy is counted in the energy. Bringing molecules together costs a gas's entropy here, so a barrier from the separate reactants probably grows too fast with temperature, by roughly 15 kJ/mol in 100 K, and these rates give no reliable activation energy."}, "known_errors": "These calculations missed their check against measurements, in every method. On 31 measured rates of molecules in water, ωB97M-V's barriers are 13 kJ/mol (17%) off on average, which is over a hundredfold in rate. It orders 49 of 53 clearly different pairs of molecules' rates rightly, but its differences are about as far off as the measured ones are large. Against 19 etch rates of Si, Ge and their compounds, each taken as one site's barrier, it's 27 kJ/mol (30%) off, and orders only 16 of 21 clear pairs rightly, so it doesn't predict selectivities. Its 22 activation energies are 30 kJ/mol (51%) too low on average. No molecule tested an oxidation, fluoride's attack on Si, or any bond of Si or Ge but Si–O, and nothing tested HfO₂, ZrO₂, a low-k film or any III–V compound but AlN. For metals, ωB97M-V's barriers are 15 kJ/mol (29%) too low on average for eight exchanges on dissolved Al and Ga. Against nine etch rates of metals' oxides they are 44 (54%) too low, and order only 8 of 14 clear pairs rightly. In our own tests, three new searches in place of the one, with an earlier and less thorough way of following them up, moved 102 barriers by 4 kJ/mol (6%) on average, 13 of them by over 10, and by at most 26. Converging and vibrating the structures again in a triple-zeta basis on every atom moved 21 smaller cases' barriers by 1.2 kJ/mol (1.4%) on average, and by at most 4. The forces leave out the grid's response. Adding it, on a finer grid, moved 34 structures' free energies by 0.3 kJ/mol on average (0.4% of a typical barrier), and by at most 3.", "separate_reactants": {"about": "The zero of every level is the cluster alone at 1 mol/L, and the etchant together with its waters at 1 mol/L, each in the continuum. The cluster's form has OH(Sc) and OH(Sc)(Sc) in place of the named form's O(Sc)(Sc) and OH₂(Sc), since none was found that is clearly lower by ωB97M-V. Its metal has taken up no more water there, so the other levels include any that it then binds. The etchant's waters are arranged as in a further search, for forms with fewer hydrogen bonds, whose softer vibrations lower the free energy. ", "cluster": {"centre": "Sc6", "centre's_charge": 1.25, "centre's_neighbours": [{"atoms": "Sc6–O5", "group": "OH(Sc), which leaves", "length_ang": 2.02, "bond_order": 0.55, "charge": -0.83, "hydrogen_bonds_accepted": 0}, {"atoms": "Sc6–O7", "group": "OH", "length_ang": 1.941, "bond_order": 0.75, "charge": -0.84, "hydrogen_bonds_accepted": 1, "angle_from_the_leaving_atom": 102}, {"atoms": "Sc6–Cl8", "group": "Cl", "length_ang": 2.382, "bond_order": 0.82, "charge": -0.51, "hydrogen_bonds_accepted": 0, "angle_from_the_leaving_atom": 112}, {"atoms": "Sc6–Cl9", "group": "Cl", "length_ang": 2.386, "bond_order": 0.81, "charge": -0.51, "hydrogen_bonds_accepted": 0, "angle_from_the_leaving_atom": 110}], "highest_filled_eV": -10.514, "lowest_empty_eV": 0.409}, "etchant_with_its_waters": {"molecules": "HF₂⁻ + 3 H₂O", "highest_filled_eV": -11.33, "imaginary_modes_counted_as_real_per_cm": ["52i"]}}, "mechanism": "binding first: the metal takes a new group, beside its waters or in place of one, and the bond breaks afterwards", "lowest_path_found": [{"point": "the reactants' complex", "molecules": "Sc₂H₁₃O₈Cl₂⁺ + 2 F⁻", "free_energy_at_25_C_kJ_per_mol": {"ωB97M-V": -97.4, "PBE0-D3(BJ)": -81.6, "r²SCAN-D4": -98.1, "LC-ωPBE-D3(BJ)": -89.1, "ωB97M-V in C-PCM": -140.5}, "energy_without_thermal_terms_by_ωB97M-V_kJ_per_mol": -197.1, "centre": "Sc6", "centre's_charge": 1.18, "centre's_neighbours": [{"atoms": "Sc6–O5", "group": "OH(Sc), which leaves", "length_ang": 2.092, "bond_order": 0.46, "charge": -0.83, "hydrogen_bonds_accepted": 0}, {"atoms": "Sc6–O3", "group": "OH₂", "length_ang": 2.119, "bond_order": 0.43, "charge": -0.73, "hydrogen_bonds_accepted": 0, "angle_from_the_leaving_atom": 91}, {"atoms": "Sc6–O7", "group": "OH₂", "length_ang": 2.191, "bond_order": 0.35, "charge": -0.73, "hydrogen_bonds_accepted": 0, "angle_from_the_leaving_atom": 90}, {"atoms": "Sc6–Cl8", "group": "Cl", "length_ang": 2.468, "bond_order": 0.7, "charge": -0.56, "hydrogen_bonds_accepted": 0, "angle_from_the_leaving_atom": 88}, {"atoms": "Sc6–Cl9", "group": "Cl", "length_ang": 2.48, "bond_order": 0.69, "charge": -0.57, "hydrogen_bonds_accepted": 0, "angle_from_the_leaving_atom": 177}, {"atoms": "Sc6–O13", "group": "OH₂", "length_ang": 2.2, "bond_order": 0.33, "charge": -0.75, "hydrogen_bonds_accepted": 0, "angle_from_the_leaving_atom": 86}]}, {"point": "saddle 1", "what": "Between the two ends of its descents, Sc6–F11 forms.", "unstable_mode_per_cm": "60i", "that_mode_mostly_changes": ["Sc6–F11"], "free_energy_at_25_C_kJ_per_mol": {"ωB97M-V": -69.2, "PBE0-D3(BJ)": -52.0, "r²SCAN-D4": -71.8, "LC-ωPBE-D3(BJ)": -61.5, "ωB97M-V in C-PCM": -116.5}, "energy_without_thermal_terms_by_ωB97M-V_kJ_per_mol": -153.7, "centre": "Sc6", "centre's_charge": 1.17, "centre's_neighbours": [{"atoms": "Sc6–O5", "group": "OH(Sc), which leaves", "length_ang": 2.065, "bond_order": 0.5, "charge": -0.84, "hydrogen_bonds_accepted": 0}, {"atoms": "Sc6–O7", "group": "OH", "length_ang": 1.989, "bond_order": 0.66, "charge": -0.86, "hydrogen_bonds_accepted": 1, "angle_from_the_leaving_atom": 89}, {"atoms": "Sc6–Cl8", "group": "Cl", "length_ang": 2.424, "bond_order": 0.76, "charge": -0.54, "hydrogen_bonds_accepted": 0, "angle_from_the_leaving_atom": 94}, {"atoms": "Sc6–Cl9", "group": "Cl", "length_ang": 2.495, "bond_order": 0.66, "charge": -0.59, "hydrogen_bonds_accepted": 0, "angle_from_the_leaving_atom": 166}, {"atoms": "Sc6–F11", "group": "FH", "length_ang": 3.485, "bond_order": 0.04, "charge": -0.66, "hydrogen_bonds_accepted": 0, "angle_from_the_leaving_atom": 88}, {"atoms": "Sc6–O13", "group": "OH₂", "length_ang": 2.139, "bond_order": 0.39, "charge": -0.74, "hydrogen_bonds_accepted": 0, "angle_from_the_leaving_atom": 84}]}, {"point": "intermediate 1", "what": "an intermediate with the bond whole, and a new group other than water on the metal", "molecules": "Sc₂H₁₃O₈Cl₂F + F⁻", "free_energy_at_25_C_kJ_per_mol": {"ωB97M-V": -139.7, "PBE0-D3(BJ)": -108.8, "r²SCAN-D4": -133.4, "LC-ωPBE-D3(BJ)": -124.0, "ωB97M-V in C-PCM": -190.0}, "energy_without_thermal_terms_by_ωB97M-V_kJ_per_mol": -243.2, "centre": "Sc6", "centre's_charge": 1.18, "centre's_neighbours": [{"atoms": "Sc6–O5", "group": "OH(Sc), which leaves", "length_ang": 2.091, "bond_order": 0.46, "charge": -0.82, "hydrogen_bonds_accepted": 0}, {"atoms": "Sc6–O7", "group": "OH₂", "length_ang": 2.245, "bond_order": 0.28, "charge": -0.75, "hydrogen_bonds_accepted": 1, "angle_from_the_leaving_atom": 84}, {"atoms": "Sc6–Cl8", "group": "Cl", "length_ang": 2.516, "bond_order": 0.63, "charge": -0.61, "hydrogen_bonds_accepted": 0, "angle_from_the_leaving_atom": 164}, {"atoms": "Sc6–Cl9", "group": "Cl", "length_ang": 2.496, "bond_order": 0.66, "charge": -0.59, "hydrogen_bonds_accepted": 0, "angle_from_the_leaving_atom": 95}, {"atoms": "Sc6–F10", "group": "F", "length_ang": 1.935, "bond_order": 0.65, "charge": -0.62, "hydrogen_bonds_accepted": 0, "angle_from_the_leaving_atom": 93}, {"atoms": "Sc6–O13", "group": "OH₂", "length_ang": 2.22, "bond_order": 0.32, "charge": -0.74, "hydrogen_bonds_accepted": 0, "angle_from_the_leaving_atom": 85}]}, {"point": "saddle 2", "what": "Between the two ends of its descents, Sc6–F11 forms.", "unstable_mode_per_cm": "73i", "that_mode_mostly_changes": ["Sc6–F11"], "free_energy_at_25_C_kJ_per_mol": {"ωB97M-V": -103.1, "PBE0-D3(BJ)": -83.9, "r²SCAN-D4": -104.5, "LC-ωPBE-D3(BJ)": -94.1, "ωB97M-V in C-PCM": -148.2}, "energy_without_thermal_terms_by_ωB97M-V_kJ_per_mol": -198.6, "centre": "Sc6", "centre's_charge": 1.22, "centre's_neighbours": [{"atoms": "Sc6–O5", "group": "OH(Sc), which leaves", "length_ang": 2.07, "bond_order": 0.48, "charge": -0.82, "hydrogen_bonds_accepted": 0}, {"atoms": "Sc6–O7", "group": "OH₂", "length_ang": 2.147, "bond_order": 0.38, "charge": -0.74, "hydrogen_bonds_accepted": 0, "angle_from_the_leaving_atom": 84}, {"atoms": "Sc6–Cl8", "group": "Cl", "length_ang": 2.461, "bond_order": 0.7, "charge": -0.57, "hydrogen_bonds_accepted": 0, "angle_from_the_leaving_atom": 151}, {"atoms": "Sc6–Cl9", "group": "Cl", "length_ang": 2.493, "bond_order": 0.64, "charge": -0.56, "hydrogen_bonds_accepted": 1, "angle_from_the_leaving_atom": 88}, {"atoms": "Sc6–F10", "group": "F", "length_ang": 1.897, "bond_order": 0.7, "charge": -0.59, "hydrogen_bonds_accepted": 0, "angle_from_the_leaving_atom": 104}, {"atoms": "Sc6–F11", "group": "F", "length_ang": 3.541, "bond_order": 0.04, "charge": -0.71, "hydrogen_bonds_accepted": 2, "angle_from_the_leaving_atom": 74}]}, {"point": "intermediate 2", "what": "an intermediate with the bond whole, and a new group other than water on the metal", "molecules": "Sc₂H₁₁O₇Cl₂F₂⁻ + H₂O", "free_energy_at_25_C_kJ_per_mol": {"ωB97M-V": -164.4, "PBE0-D3(BJ)": -130.9, "r²SCAN-D4": -154.3, "LC-ωPBE-D3(BJ)": -145.6, "ωB97M-V in C-PCM": -215.3}, "energy_without_thermal_terms_by_ωB97M-V_kJ_per_mol": -265.8, "centre": "Sc6", "centre's_charge": 1.2, "centre's_neighbours": [{"atoms": "Sc6–O5", "group": "OH(Sc), which leaves", "length_ang": 2.144, "bond_order": 0.39, "charge": -0.85, "hydrogen_bonds_accepted": 0}, {"atoms": "Sc6–O7", "group": "OH₂", "length_ang": 2.231, "bond_order": 0.3, "charge": -0.75, "hydrogen_bonds_accepted": 0, "angle_from_the_leaving_atom": 85}, {"atoms": "Sc6–Cl8", "group": "Cl", "length_ang": 2.546, "bond_order": 0.58, "charge": -0.58, "hydrogen_bonds_accepted": 1, "angle_from_the_leaving_atom": 89}, {"atoms": "Sc6–Cl9", "group": "Cl", "length_ang": 2.55, "bond_order": 0.57, "charge": -0.64, "hydrogen_bonds_accepted": 0, "angle_from_the_leaving_atom": 85}, {"atoms": "Sc6–F10", "group": "F", "length_ang": 1.955, "bond_order": 0.62, "charge": -0.63, "hydrogen_bonds_accepted": 0, "angle_from_the_leaving_atom": 174}, {"atoms": "Sc6–F11", "group": "F", "length_ang": 1.993, "bond_order": 0.5, "charge": -0.61, "hydrogen_bonds_accepted": 1, "angle_from_the_leaving_atom": 91}]}, {"point": "saddle 3", "what": "Between the two ends of its descents, H25 moves from O14 to O13 and H27 moves from O13 to O5.", "unstable_mode_per_cm": "900i", "that_mode_mostly_changes": ["O5–H27", "O13–H27", "O14–H25", "O13–H25"], "free_energy_at_25_C_kJ_per_mol": {"ωB97M-V": -119.9, "PBE0-D3(BJ)": -99.7, "r²SCAN-D4": -127.7, "LC-ωPBE-D3(BJ)": -109.3, "ωB97M-V in C-PCM": -164.9}, "energy_without_thermal_terms_by_ωB97M-V_kJ_per_mol": -211.2, "centre": "Sc6", "centre's_charge": 1.21, "centre's_neighbours": [{"atoms": "Sc6–O5", "group": "OH(Sc), which leaves", "length_ang": 2.259, "bond_order": 0.28, "charge": -0.79, "hydrogen_bonds_accepted": 1}, {"atoms": "Sc6–O7", "group": "OH₂", "length_ang": 2.193, "bond_order": 0.33, "charge": -0.75, "hydrogen_bonds_accepted": 0, "angle_from_the_leaving_atom": 87}, {"atoms": "Sc6–Cl8", "group": "Cl", "length_ang": 2.502, "bond_order": 0.65, "charge": -0.6, "hydrogen_bonds_accepted": 0, "angle_from_the_leaving_atom": 85}, {"atoms": "Sc6–Cl9", "group": "Cl", "length_ang": 2.562, "bond_order": 0.55, "charge": -0.63, "hydrogen_bonds_accepted": 0, "angle_from_the_leaving_atom": 88}, {"atoms": "Sc6–F10", "group": "F", "length_ang": 1.991, "bond_order": 0.51, "charge": -0.6, "hydrogen_bonds_accepted": 1, "angle_from_the_leaving_atom": 85}, {"atoms": "Sc6–F11", "group": "F", "length_ang": 1.935, "bond_order": 0.65, "charge": -0.62, "hydrogen_bonds_accepted": 0, "angle_from_the_leaving_atom": 179}], "other_changing_bonds": [{"atoms": "O5–H27", "length_ang": 1.248, "bond_order": 0.38}, {"atoms": "O13–H25", "length_ang": 1.11, "bond_order": 0.53}, {"atoms": "O13–H27", "length_ang": 1.179, "bond_order": 0.45}, {"atoms": "O14–H25", "length_ang": 1.344, "bond_order": 0.31}]}, {"point": "intermediate 3", "what": "an intermediate with the bond whole, and a new group other than water on the metal", "molecules": "Sc₂H₁₁O₇Cl₂F₂⁻ + H₂O", "free_energy_at_25_C_kJ_per_mol": {"ωB97M-V": -128.4, "PBE0-D3(BJ)": -102.4, "r²SCAN-D4": -127.1, "LC-ωPBE-D3(BJ)": -113.7, "ωB97M-V in C-PCM": -172.8}, "energy_without_thermal_terms_by_ωB97M-V_kJ_per_mol": -228.9, "centre": "Sc6", "centre's_charge": 1.2, "centre's_neighbours": [{"atoms": "Sc6–O5", "group": "OH₂(Sc), which leaves", "length_ang": 2.35, "bond_order": 0.21, "charge": -0.7, "hydrogen_bonds_accepted": 0}, {"atoms": "Sc6–O7", "group": "OH₂", "length_ang": 2.182, "bond_order": 0.34, "charge": -0.76, "hydrogen_bonds_accepted": 0, "angle_from_the_leaving_atom": 82}, {"atoms": "Sc6–Cl8", "group": "Cl", "length_ang": 2.498, "bond_order": 0.64, "charge": -0.6, "hydrogen_bonds_accepted": 0, "angle_from_the_leaving_atom": 82}, {"atoms": "Sc6–Cl9", "group": "Cl", "length_ang": 2.516, "bond_order": 0.6, "charge": -0.62, "hydrogen_bonds_accepted": 0, "angle_from_the_leaving_atom": 87}, {"atoms": "Sc6–F10", "group": "F", "length_ang": 1.923, "bond_order": 0.67, "charge": -0.61, "hydrogen_bonds_accepted": 0, "angle_from_the_leaving_atom": 178}, {"atoms": "Sc6–F11", "group": "F", "length_ang": 1.989, "bond_order": 0.5, "charge": -0.6, "hydrogen_bonds_accepted": 1, "angle_from_the_leaving_atom": 85}]}, {"point": "saddle 4", "what": "Between the two ends of its descents, Sc6–O5 breaks.", "unstable_mode_per_cm": "89i", "that_mode_mostly_changes": ["O5–Sc6"], "free_energy_at_25_C_kJ_per_mol": {"ωB97M-V": -109.4, "PBE0-D3(BJ)": -86.1, "r²SCAN-D4": -106.8, "LC-ωPBE-D3(BJ)": -95.2, "ωB97M-V in C-PCM": -148.5}, "energy_without_thermal_terms_by_ωB97M-V_kJ_per_mol": -209.0, "centre": "Sc6", "centre's_charge": 1.25, "centre's_neighbours": [{"atoms": "Sc6–O5", "group": "OH₂(Sc), which leaves", "length_ang": 3.246, "bond_order": 0.04, "charge": -0.71, "hydrogen_bonds_accepted": 0}, {"atoms": "Sc6–O7", "group": "OH", "length_ang": 2.02, "bond_order": 0.58, "charge": -0.89, "hydrogen_bonds_accepted": 1, "angle_from_the_leaving_atom": 82}, {"atoms": "Sc6–Cl8", "group": "Cl", "length_ang": 2.564, "bond_order": 0.54, "charge": -0.61, "hydrogen_bonds_accepted": 1, "angle_from_the_leaving_atom": 86}, {"atoms": "Sc6–Cl9", "group": "Cl", "length_ang": 2.538, "bond_order": 0.56, "charge": -0.59, "hydrogen_bonds_accepted": 1, "angle_from_the_leaving_atom": 64}, {"atoms": "Sc6–F10", "group": "F", "length_ang": 1.987, "bond_order": 0.51, "charge": -0.6, "hydrogen_bonds_accepted": 1, "angle_from_the_leaving_atom": 78}, {"atoms": "Sc6–F11", "group": "F", "length_ang": 1.91, "bond_order": 0.69, "charge": -0.6, "hydrogen_bonds_accepted": 0, "angle_from_the_leaving_atom": 169}]}, {"point": "the products' complex", "molecules": "ScH₉O₆ + ScH₄O₂Cl₂F₂⁻", "free_energy_at_25_C_kJ_per_mol": {"ωB97M-V": -139.9, "PBE0-D3(BJ)": -105.7, "r²SCAN-D4": -131.8, "LC-ωPBE-D3(BJ)": -120.2, "ωB97M-V in C-PCM": -184.0}, "energy_without_thermal_terms_by_ωB97M-V_kJ_per_mol": -227.6, "centre": "Sc6", "centre's_charge": 1.2, "centre's_neighbours": [{"atoms": "Sc6–O5", "group": "OH₂(Sc), which leaves", "length_ang": 3.977, "bond_order": 0, "charge": -0.74, "hydrogen_bonds_accepted": 0}, {"atoms": "Sc6–O7", "group": "OH₂", "length_ang": 2.183, "bond_order": 0.34, "charge": -0.75, "hydrogen_bonds_accepted": 0}, {"atoms": "Sc6–Cl8", "group": "Cl", "length_ang": 2.487, "bond_order": 0.67, "charge": -0.59, "hydrogen_bonds_accepted": 0}, {"atoms": "Sc6–Cl9", "group": "Cl", "length_ang": 2.505, "bond_order": 0.63, "charge": -0.61, "hydrogen_bonds_accepted": 0}, {"atoms": "Sc6–F10", "group": "F", "length_ang": 1.976, "bond_order": 0.52, "charge": -0.6, "hydrogen_bonds_accepted": 1}, {"atoms": "Sc6–F11", "group": "F", "length_ang": 1.964, "bond_order": 0.56, "charge": -0.59, "hydrogen_bonds_accepted": 1}, {"atoms": "Sc6–O13", "group": "OH₂", "length_ang": 2.271, "bond_order": 0.27, "charge": -0.72, "hydrogen_bonds_accepted": 0}]}], "barrier": {"at_25_C_kJ_per_mol": {"ωB97M-V": 54.9, "PBE0-D3(BJ)": 44.7, "r²SCAN-D4": 47.5, "LC-ωPBE-D3(BJ)": 50.4, "ωB97M-V in C-PCM": 66.8}, "range_over_the_methods_kJ_per_mol": 22.1, "that_range_as_percent_of_ωB97M-V's_barrier": 40, "by_ωB97M-V_it_runs": "from intermediate 2 to saddle 4", "its_parts_by_ωB97M-V_kJ_per_mol": {"energy_in_a_vacuum": -13.9, "the_continuum": 70.7, "zero_point_energy": -3.0, "thermal_enthalpy": -2.0, "minus_T_times_entropy": 3.1}, "the_same_rise_by_the_structures'_B3LYP-D4_kJ_per_mol": 48.1}, "rates": [{"celsius": 25, "barrier_by_ωB97M-V_kJ_per_mol": 54.9, "log10_of_the_rate_per_second_with_1_mol_per_L_of_etchant": {"ωB97M-V": 3.2, "PBE0-D3(BJ)": 5.0, "r²SCAN-D4": 4.5, "LC-ωPBE-D3(BJ)": 4.0, "ωB97M-V in C-PCM": 1.1}}, {"celsius": 80, "barrier_by_ωB97M-V_kJ_per_mol": 55.6, "log10_of_the_rate_per_second_with_1_mol_per_L_of_etchant": {"ωB97M-V": 4.6, "PBE0-D3(BJ)": 6.1, "r²SCAN-D4": 5.7, "LC-ωPBE-D3(BJ)": 5.3, "ωB97M-V in C-PCM": 2.9}}], "another_path": {"mechanism": "binding first: the metal takes a new group, beside its waters or in place of one, and the bond breaks afterwards", "points": ["the reactants' complex", "saddle 1", "intermediate 1", "saddle 2", "intermediate 2", {"point": "saddle 5", "what": "Between the two ends of its descents, Sc6–O5 breaks and H19 moves from O7 to O3.", "unstable_mode_per_cm": "62i", "that_mode_mostly_changes": ["O5–Sc6"], "free_energy_at_25_C_kJ_per_mol": {"ωB97M-V": -108.2, "PBE0-D3(BJ)": -84.5, "r²SCAN-D4": -107.2, "LC-ωPBE-D3(BJ)": -94.2, "ωB97M-V in C-PCM": -151.7}, "energy_without_thermal_terms_by_ωB97M-V_kJ_per_mol": -208.1, "centre": "Sc6", "centre's_charge": 1.24, "centre's_neighbours": [{"atoms": "Sc6–O5", "group": "OH(Sc), which leaves", "length_ang": 3.35, "bond_order": 0.04, "charge": -0.85, "hydrogen_bonds_accepted": 1}, {"atoms": "Sc6–O7", "group": "OH", "length_ang": 2.047, "bond_order": 0.54, "charge": -0.89, "hydrogen_bonds_accepted": 1, "angle_from_the_leaving_atom": 74}, {"atoms": "Sc6–Cl8", "group": "Cl", "length_ang": 2.531, "bond_order": 0.58, "charge": -0.6, "hydrogen_bonds_accepted": 1, "angle_from_the_leaving_atom": 81}, {"atoms": "Sc6–Cl9", "group": "Cl", "length_ang": 2.533, "bond_order": 0.57, "charge": -0.62, "hydrogen_bonds_accepted": 1, "angle_from_the_leaving_atom": 67}, {"atoms": "Sc6–F10", "group": "F", "length_ang": 1.91, "bond_order": 0.69, "charge": -0.6, "hydrogen_bonds_accepted": 0, "angle_from_the_leaving_atom": 167}, {"atoms": "Sc6–F11", "group": "F", "length_ang": 1.987, "bond_order": 0.5, "charge": -0.61, "hydrogen_bonds_accepted": 1, "angle_from_the_leaving_atom": 91}], "other_changing_bonds": [{"atoms": "O3–H19", "length_ang": 1.046, "bond_order": 0.61}, {"atoms": "O7–H19", "length_ang": 1.475, "bond_order": 0.22}]}, "the products' complex"], "barrier_at_25_C_kJ_per_mol": {"ωB97M-V": 56.1, "PBE0-D3(BJ)": 46.3, "r²SCAN-D4": 47.1, "LC-ωPBE-D3(BJ)": 51.4, "ωB97M-V in C-PCM": 63.6}}, "net_reaction": {"about": "That bond's reaction with the neutral reagent, between separate molecules in the continuum with no explicit water, each at 1 mol/L but for water, which is pure. The form of [OH][Sc]([OH])(<-[OH2])[O][Sc](<-[OH2])([Cl])[Cl] that is used has OH(Sc) and OH(Sc)(Sc) in place of the named form's O(Sc)(Sc) and OH₂(Sc), since none was found that is clearly lower by ωB97M-V. Against eight measured equilibria, ωB97M-V's net reactions are 28 kJ/mol (109%) too favourable for the four in which HF replaces a borate's OH, and 6 (47%) off on average for the rest. Against the NBS tables (Wagman et al., J. Phys. Chem. Ref. Data 11, Suppl. 2, 1982), ωB97M-V in SMD hydrates a lone HF 14 kJ/mol (43%) too weakly, and a water 4 kJ/mol (16%) too strongly, which by itself makes the side with HF too high.", "smiles": "F + [OH][Sc]([OH])(<-[OH2])[O][Sc](<-[OH2])([Cl])[Cl] >> [OH2]->[Sc]([F])([Cl])[Cl] + [OH][Sc]([OH])([OH])<-[OH2]", "free_energy_at_25_C_kJ_per_mol": {"ωB97M-V": -19.4, "PBE0-D3(BJ)": -13.2, "r²SCAN-D4": -19.2, "LC-ωPBE-D3(BJ)": -18.1, "CCSD(T)": -15.2, "ωB97M-V in C-PCM": -9.8}, "energy_without_thermal_terms_by_ωB97M-V_kJ_per_mol": -0.3}, "other_saddles_or_held_points": {"about": "These are the structures' own B3LYP-D4 energies, with no thermal terms, above the reactants' complex. None is on the paths above.", "list": [{"between": ["the products' complex", "intermediate 1"], "is_a_saddle": false, "energy_kJ_per_mol": 27.7, "changing_bonds_ang": ["O–Sc 3.74"]}, {"between": ["the reactants' complex", "a side reaction's product"], "is_a_saddle": true, "energy_kJ_per_mol": 40.4, "changing_bonds_ang": ["Sc–F 3.01"]}]}, "starts_in_the_search": 9327, "series": ["MCl₂(H₂O)–OM(OH)₂(H₂O), in which what changes is the element M", "ScCl₂(H₂O)–OSc(OH)₂(H₂O) with each etchant"], "structures_ang": {"the separate cluster": ["O -2.314 0.552 -1.562", "Sc -1.443 -0.101 0.030", "O -0.440 1.505 1.011", "O -2.602 -1.043 1.239", "O 0.221 -1.228 -0.477", "Sc 2.144 -0.609 -0.476", "O 2.006 1.182 0.260", "Cl 3.075 -0.591 -2.668", "Cl 3.469 -2.011 0.927", "H -3.258 0.602 -1.764", "H 0.554 1.505 0.791", "H 0.056 -2.152 -0.730", "H -3.563 -1.149 1.247", "H -0.527 1.613 1.972", "H 2.623 1.925 0.199"], "the reactants' complex": ["O -0.136 2.084 0.859", "Sc -1.093 0.417 1.385", "O 2.648 -0.403 -0.125", "O -2.622 0.657 -0.155", "O -0.239 -1.090 0.242", "Sc 1.061 -1.002 -1.395", "O -0.644 -1.288 -2.740", "Cl 1.381 -3.438 -1.155", "Cl 2.584 -0.748 -3.335", "F 2.661 -0.469 2.309", "F -1.911 0.873 -2.564", "O 0.294 -0.152 2.948", "O 0.490 1.119 -1.524", "O -2.533 0.484 2.729", "H 0.571 2.466 1.398", "H 2.671 -0.433 0.918", "H -3.391 1.221 0.018", "H -2.384 0.761 -1.135", "H -0.480 -1.560 -3.656", "H -1.241 -0.468 -2.773", "H 1.289 -0.277 2.721", "H 0.239 0.252 3.826", "H -0.332 -1.994 0.581", "H -0.390 1.209 -1.977", "H 0.366 1.576 -0.637", "H -2.398 0.410 3.684", "H 3.540 -0.208 -0.448"], "saddle 1": ["O 0.464 -0.886 -2.178", "Sc -1.120 -0.013 -0.967", "O -0.161 1.812 -1.028", "O -2.394 0.874 0.574", "O 0.015 -0.878 0.625", "Sc 1.992 -0.696 1.196", "O 2.538 -1.031 -0.688", "Cl 2.014 -2.775 2.440", "Cl 4.248 0.113 1.889", "F -1.069 1.695 2.501", "F 2.101 2.286 -0.605", "O -2.230 -1.963 -0.684", "O 1.255 0.920 2.389", "O -2.367 0.248 -2.474", "H 1.354 -0.948 -1.675", "H -0.679 2.609 -0.844", "H -3.148 0.359 0.897", "H -1.879 1.210 1.398", "H 0.648 -0.506 -3.050", "H 3.385 -0.741 -1.054", "H -1.788 -2.713 -0.254", "H -2.766 -2.335 -1.402", "H -0.565 -1.128 1.360", "H 0.275 1.259 2.438", "H 1.828 1.549 2.850", "H -2.990 -0.384 -2.855", "H 1.038 2.064 -0.799"], "intermediate 1": ["O 0.296 0.496 -1.655", "Sc -1.205 0.858 0.043", "O -2.212 -0.880 -0.993", "O 0.191 2.221 0.627", "O -0.340 -0.664 1.185", "Sc 1.610 -1.244 1.668", "O 2.178 0.618 0.549", "Cl 4.060 -1.807 1.560", "Cl 1.737 0.080 3.780", "F 1.023 -2.857 2.560", "F -0.200 -2.006 -2.078", "O -2.112 2.104 -1.603", "O 1.560 -2.323 -0.271", "O -2.752 1.312 1.157", "H 1.191 0.529 -1.270", "H -2.894 -0.673 -1.650", "H -1.536 2.382 -2.334", "H 0.041 2.688 1.462", "H 1.488 1.367 0.661", "H 3.057 0.995 0.703", "H -0.971 -1.366 1.404", "H -2.634 2.885 -1.360", "H 0.187 -0.448 -1.962", "H 2.400 -2.508 -0.715", "H 0.857 -2.220 -0.988", "H -3.502 1.896 0.984", "H -1.519 -1.436 -1.465"], "saddle 2": ["O 0.620 0.883 -1.458", "Sc -1.043 0.883 0.020", "O -1.831 -0.759 -1.282", "O 0.149 2.256 0.964", "O -0.291 -0.718 1.150", "Sc 1.553 -1.323 1.868", "O 2.051 0.753 1.649", "Cl 3.960 -1.738 1.569", "Cl 0.886 -3.677 1.387", "F 1.326 -1.345 3.751", "F 1.885 -1.212 -1.656", "O -0.128 -2.757 -1.587", "O -1.893 2.256 -1.553", "O -2.727 1.166 0.999", "H 1.258 1.601 -1.330", "H -2.177 -0.522 -2.155", "H -0.029 -3.190 -0.718", "H -0.226 2.710 1.732", "H 1.312 1.441 1.385", "H 2.897 1.049 1.284", "H -0.939 -1.435 1.227", "H 0.702 -2.187 -1.652", "H 1.176 0.013 -1.543", "H -2.529 2.937 -1.285", "H -1.287 2.683 -2.181", "H -3.453 1.780 0.834", "H -1.222 -1.549 -1.419"], "intermediate 2": ["O -2.873 0.231 1.088", "Sc -0.929 0.488 0.786", "O -0.140 -0.679 2.233", "O -1.511 1.879 -0.911", "O -0.510 -0.905 -0.675", "Sc 1.170 -2.202 -0.978", "O 0.845 -2.799 1.148", "Cl 1.502 -1.187 -3.289", "Cl -0.588 -3.929 -1.633", "F 2.593 -3.527 -1.176", "F 2.390 -0.870 -0.135", "O 0.759 1.806 -2.394", "O -0.955 2.342 2.073", "O 1.147 1.345 0.350", "H -1.788 2.782 -0.693", "H 0.246 -0.368 3.062", "H -3.192 -0.303 1.828", "H -0.783 1.963 -1.576", "H 0.464 -1.995 1.655", "H 0.212 -3.522 1.273", "H -1.282 -1.234 -1.158", "H 0.977 0.906 -2.726", "H 1.060 2.423 -3.078", "H -0.115 2.690 2.412", "H -1.581 2.382 2.813", "H 1.726 0.543 0.246", "H 1.158 1.742 -0.546"], "saddle 3": ["O -1.268 1.891 0.969", "Sc 0.538 0.605 1.234", "O 1.067 1.523 2.905", "O -0.649 -0.879 1.935", "O 0.018 0.224 -0.977", "Sc -1.877 -0.693 -1.795", "O -1.922 -1.935 0.011", "Cl -1.519 0.859 -3.725", "Cl -0.446 -2.614 -2.705", "F -2.821 0.662 -0.684", "F -3.512 -1.475 -2.475", "O 1.707 2.308 0.236", "O 2.034 -1.012 -1.460", "O 2.176 -0.667 0.940", "H -1.739 2.149 1.776", "H 0.752 1.214 3.766", "H -1.941 1.476 0.362", "H -0.244 -1.575 2.473", "H -1.411 -1.540 0.820", "H -1.553 -2.820 -0.136", "H 0.065 1.070 -1.452", "H 2.125 2.138 -0.624", "H 2.390 2.732 0.779", "H 1.721 -1.902 -1.706", "H 2.232 -0.974 -0.368", "H 3.042 -0.364 1.247", "H 1.033 -0.399 -1.348"], "intermediate 3": ["O -1.130 1.915 1.033", "Sc 0.659 0.597 1.319", "O 0.844 1.368 3.125", "O -0.410 -1.089 1.683", "O 0.064 0.045 -0.977", "Sc -2.030 -0.636 -1.799", "O -1.897 -2.023 -0.120", "Cl -1.595 1.187 -3.450", "Cl -0.801 -2.420 -3.079", "F -3.768 -1.186 -2.411", "F -2.767 0.630 -0.455", "O 1.580 2.365 0.202", "O 2.161 -1.487 -1.252", "O 2.463 -0.290 1.064", "H -1.567 2.216 1.844", "H 1.604 1.172 3.690", "H -1.831 1.469 0.479", "H -0.671 -1.323 2.584", "H -1.298 -1.675 0.660", "H -1.552 -2.896 -0.361", "H 0.266 0.835 -1.508", "H 0.977 2.989 -0.232", "H 2.275 2.174 -0.448", "H 1.941 -2.423 -1.135", "H 2.407 -1.139 -0.339", "H 3.274 0.236 1.092", "H 0.802 -0.611 -1.210"], "saddle 4": ["O -1.401 -1.034 -0.780", "Sc -0.957 -0.724 1.362", "O -0.479 -0.395 3.255", "O -2.522 -1.893 1.690", "O 0.682 0.645 0.705", "Sc 2.090 -0.214 -2.091", "O 0.166 -0.389 -2.681", "Cl 1.851 2.252 -2.748", "Cl 3.660 0.441 -0.207", "F 1.857 -1.968 -1.187", "F 3.225 -0.748 -3.531", "O -2.132 1.166 1.038", "O -0.374 2.822 -0.503", "O 0.586 -2.263 1.049", "H -0.786 -0.784 -1.563", "H -0.929 -0.821 3.997", "H -1.920 -1.804 -1.052", "H -2.787 -2.146 2.584", "H -0.199 0.370 -3.157", "H 1.101 -2.180 0.197", "H 0.447 1.531 0.340", "H -1.703 1.815 0.438", "H -2.362 1.662 1.840", "H 0.197 2.751 -1.301", "H -0.210 3.710 -0.151", "H 1.242 -2.370 1.756", "H 1.658 0.567 0.700"], "the products' complex": ["O -3.269 -0.342 1.429", "Sc -1.551 0.660 1.301", "O -2.665 2.550 0.596", "O -1.444 1.527 3.107", "O -1.459 0.520 -0.964", "Sc 2.273 -0.681 -1.637", "O 1.850 -1.421 0.373", "Cl 2.727 -0.019 -3.991", "Cl 4.673 -0.864 -0.943", "F 0.358 -1.058 -1.950", "F 1.987 1.165 -1.026", "O 0.329 1.852 0.871", "O 2.514 -2.864 -2.215", "O -0.368 -0.997 1.494", "H -4.131 0.085 1.526", "H -3.263 2.952 1.246", "H -3.170 2.506 -0.231", "H -2.135 1.360 3.763", "H 0.936 -1.247 0.845", "H 2.545 -1.325 1.041", "H -0.788 -0.101 -1.354", "H 0.961 1.593 0.152", "H 0.872 2.069 1.644", "H 1.913 -3.223 -2.887", "H 3.399 -3.181 -2.455", "H -0.800 -1.844 1.674", "H -2.297 0.326 -1.409"], "saddle 5": ["O -2.500 0.896 1.782", "Sc -0.809 0.810 0.766", "O 0.406 -0.345 2.117", "O -1.416 2.221 -0.864", "O -1.116 -0.711 -0.458", "Sc 1.839 -2.230 -0.886", "O 1.387 -2.431 1.101", "Cl 1.604 -1.213 -3.192", "Cl -0.141 -3.755 -1.300", "F 3.285 -3.446 -1.172", "F 2.804 -0.586 -0.330", "O -1.228 0.412 -2.859", "O -0.328 2.650 2.016", "O 1.198 1.418 -0.069", "H -1.359 1.752 -1.739", "H 0.069 -0.533 3.005", "H -3.204 0.255 1.613", "H -2.312 2.590 -0.809", "H 0.811 -1.231 1.736", "H 0.795 -3.170 1.298", "H -1.069 -1.680 -0.458", "H -1.244 -0.143 -2.026", "H -0.344 0.217 -3.220", "H 0.598 2.897 2.167", "H -0.781 2.770 2.866", "H 1.859 0.681 -0.180", "H 1.195 1.906 -0.906"]}, "run_times": ["search by a learned potential (OrbMol-v2) plus a model of solvation (27 atoms): 620 s on 32 vCPUs (AMD EPYC).", "convergence of saddles, with the descents to their ends, by B3LYP-D4 in C-PCM water, in PySCF, 12 runs (27 atoms): 645 to 2,520 s each on 16 vCPUs (AMD EPYC).", "relaxation of the lowest candidates by B3LYP-D4 in C-PCM water, in PySCF, 10 runs (27 atoms): 220 to 1,040 s each on 16 vCPUs (AMD EPYC, Intel Xeon).", "search by a learned potential (OrbMol-v2) plus a model of solvation, 8 runs (12 to 27 atoms): 83 to 2,379 s each on 16 vCPUs (AMD EPYC, Intel Xeon).", "vibrations by B3LYP-D4 in C-PCM water, in PySCF, 11 runs (27 atoms): 775 to 2,011 s each on 32 vCPUs (AMD EPYC, Intel Xeon).", "def2-TZVPD single points in PySCF, in four functionals in SMD water, and in ωB97M-V also in C-PCM and a vacuum, 19 runs (27 atoms): 835 to 1,539 s each on 8 vCPUs (AMD EPYC, Intel Xeon).", "relaxation of the lowest candidates by B3LYP-D4 in C-PCM water, in PySCF, 2 runs (15 atoms): 327 to 522 s each on 8 vCPUs (AMD EPYC, Intel Xeon).", "vibrations by B3LYP-D4 in C-PCM water, in PySCF, 2 runs (15 atoms): 356 to 399 s each on 16 vCPUs (Intel Xeon).", "def2-TZVPD single points in PySCF, in four functionals in SMD water, and in ωB97M-V also in C-PCM and a vacuum, 7 runs (2 to 15 atoms): 11 to 626 s each on 4 vCPUs (AMD EPYC, Intel Xeon).", "relaxation of the lowest candidates by B3LYP-D4 in C-PCM water, in PySCF, 7 runs (2 to 12 atoms): 12 to 136 s each on 4 vCPUs (AMD EPYC, Intel Xeon).", "vibrations by B3LYP-D4 in C-PCM water, in PySCF, 6 runs (2 to 12 atoms): 7 to 189 s each on 4 vCPUs (AMD EPYC, Intel Xeon).", "search by a learned potential (OrbMol-v2) plus a model of solvation, 3 runs (2 to 10 atoms): 11 to 258 s each on 4 vCPUs (AMD EPYC, Intel Xeon)."]}